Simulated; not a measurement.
{"formula": "Tl2YNpO6", "space_group": "Fm-3m", "property": "relaxed structure and formation energy", "method": {"name": "r²SCAN", "program": "dft", "known_error": "On compounds of Pa to Cm in our tests, with or without rVV10, it missed over 50 measured formation enthalpies by 0.07 to 0.08 eV per atom and 147 volumes by 2.2% on average."}, "notes": ["A learned potential took the relaxation's first steps, and DFT finished it. No distortion of lower symmetry was looked for, except any that an order of spins or orbitals brings, so the crystal may be unstable against one.", "The values with spin–orbit coupling rest on a further run, with no atom moved. All the others leave it out. With Pa to Cm we haven't tested the coupling's effect on the formation energy against measurement, and it can differ much between functionals and between programs.", "The hull is built from a list of measured and predicted phases of these elements, in the same method. Most of those were relaxed by a learned potential and then loosely by DFT, which in a few left the potential's cell as it was.", "In our tests the cohesive energies of 22 transition metals missed by 0.4 eV per atom on average, and a compound carries its elements' errors in proportion.", "In our tests the cohesive energies of Th to Cm missed by up to 1 eV per atom.", "Without spin–orbit coupling, which lowers free atoms of Tl, Pb, Bi and Po, the cohesive energy is too high.", "Our list of phases has no other structure of this formula, so none was compared.", "Neptunium has no stable isotope, so this crystal is radioactive.", "Its two gaps alone don't show whether spin–orbit coupling has inverted the bands.", "Where empty 5f levels set the gap, that in r²SCAN can be far narrower than a hybrid functional's, and we haven't tested it against measurement.", "With spin–orbit coupling a gap in r²SCAN is usually too narrow, unless the bands are inverted, so it needn't be nearer the real one than the gap without."], "caution": "Some of these results are doubtful; see the notes after them.", "values": {"formation_energy_eV_per_atom": -2.432, "energy_above_hull_meV_per_atom": 86, "cohesive_energy_eV_per_atom": 5.4, "band_gap_eV": 0.34, "gap_is_direct": true, "least_direct_gap_eV": 0.34, "density_g_per_cm3": 8.69, "volume_Å3_per_atom": 15.87, "magnetic_order": "none", "formation_energy_with_spin_orbit_eV_per_atom": -2.436, "band_gap_with_spin_orbit_eV": 0.2, "least_direct_gap_with_spin_orbit_eV": 0.2, "dimensions_of_bonding": 3, "is_polar": false, "nearest_neighbours_Å": {"Np–O": 2.02, "Y–O": 2.27, "Tl–O": 3.04}, "neighbours": {"Tl": "12 O at 3.04 Å [TlO₁₂ cuboctahedron]", "Y": "6 O at 2.27 Å [YO₆ octahedron]", "Np": "6 O at 2.02 Å [NpO₆ octahedron]", "O": "1 Np at 2.02 Å, 1 Y at 2.27 Å and 4 Tl at 3.04 Å"}, "shortest_distances_of_other_pairs_Å": {"Tl–Y": 3.72, "Tl–Np": 3.72}, "lowest_mixture_of_other_formulas": [{"formula": "Tl2NpO4", "space_group": "I4/mmm", "share_of_atoms": 0.467, "formation_energy_eV_per_atom": -2.129, "structure_is_by_analogy": true}, {"formula": "Y6NpO12", "space_group": "R-3", "share_of_atoms": 0.317, "formation_energy_eV_per_atom": -3.783, "structure_is_by_analogy": true}, {"formula": "Tl2O3", "space_group": "Ia-3", "share_of_atoms": 0.125, "formation_energy_eV_per_atom": -0.783, "structure_is_from": "the Materials Project"}, {"formula": "Tl2Np2O7", "space_group": "Imma", "share_of_atoms": 0.092, "formation_energy_eV_per_atom": -2.484, "structure_is_by_analogy": true}], "energy_above_that_mixture_meV_per_atom": 86}, "structure": {"cell": {"a": 8.594}, "sites": [["Tl", "8c", 0.25, 0.25, 0.25], ["Y", "4a", 0, 0, 0], ["Np", "4b", 0.5, 0.5, 0.5], ["O", "24e", 0.2646, 0, 0]], "relaxed_in": "r²SCAN", "before_relaxation": {"source": "a calculated one from the Alexandria database", "space_group": "Fm-3m", "cell": {"a": 8.682}, "sites": [["Tl", "8c", 0.25, 0.25, 0.25], ["Y", "4a", 0, 0, 0], ["Np", "4b", 0.5, 0.5, 0.5], ["O", "24e", 0.2649, 0, 0]]}}, "notes_on_the_results": {"notes": ["With a gap as narrow as this crystal's, r²SCAN can put the wrong valley lowest, as it does in Ge.", "Through its 12 O, Tl shares faces with 6 Tl, 4 Y and 4 Np, and corners with 12 Tl. Through its 6 O, Y shares faces with 8 Tl, and corners with 6 Np. Through its 6 O, Np shares faces with 8 Tl, and corners with 6 Y.", "The formation energy is relative to hcp Tl, hcp Y (ferromagnetic in r²SCAN, unlike the real metal; the moments lower that metal by about 40 meV per Y atom), α-Np and O₂ molecules.", "No moments survive from a start with parallel spins.", "The band gap is direct, at X."]}, "run_times": {"relaxation_and_ground_state": ["The learned potential PET-OMat, first guess at the structure, which DFT may not use (10 atoms): 10 s on 4 vCPUs (AMD EPYC).", "r²SCAN single point, 4 runs (10 atoms): from 4 s (4×4×4 k-mesh) to 24 s (4×4×4 k-mesh, spin-polarised) on 4 vCPUs (Intel Xeon), summing to 48 s.", "r²SCAN relaxation (10 atoms, 5×5×5 k-mesh, 4 steps): 18 s on 4 vCPUs (Intel Xeon).", "r²SCAN single point with band energies, 3 runs (10 atoms, 5×5×5 k-mesh): from 4 s (bands at 12 k-points) to 11 s (bands at 47 k-points) on 4 vCPUs (Intel Xeon), summing to 21 s.", "r²SCAN+SOC single point with band energies (10 atoms, 4×4×4 k-mesh, bands at 8 k-points): 25 s on 4 vCPUs (Intel Xeon).", "r²SCAN+SOC single point with band energies (10 atoms, 4×4×4 k-mesh, with a search for the band edges over many further k-points): 22 s on 16 vCPUs (AMD EPYC).", "Together these used 14 vCPU-minutes."]}}